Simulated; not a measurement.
{"formula": "VO(PO4)", "space_group": "Cc", "property": "orbital make-up of the electronic states", "method": {"name": "r²SCAN, with Löwdin's projections of the states", "program": "our DFT code", "known_error": "In our tests on 61 crystals, our DFT code and VASP agreed within 0.05 eV on a centre and 1 point on a share nine times in ten, but another choice of orbitals often changes a share by 10 to 60% of itself, and typically moves a centre by 0.1 eV, or by 0.3 for an early metal's d and 0.7 for a metal's p."}, "notes": ["Our DFT code projects the states on free atoms' orbitals, made orthogonal by Löwdin's method, and our own script averages over energy, so counts and shares are approximate.", "A shell's centre is the mean energy of the middle 80% of its filled states, over all its element's atoms, and its marks are the means around their 10% and 90% points. Its count includes its share of the bonds, so a formally empty shell has one too.", "What a shell has below the lowest energy that is counted, as in the 2s bands of N, O and F, is left out, so its count can be short.", "Energies are from the valence-band top, and states are counted down to −12 eV. A shell may have gaps between its marks, so its centre is a mean and needn't be a level. Weight in a distant band can pull a mark far out, and the centre too.", "The shares of the highest filled and the lowest empty state are means over any states that are degenerate with them. Those within 0.3 eV can differ, since a flatter band nearby can outweigh that state.", "The rest of the states lies in shells that aren't named, such as most elements' outer s, or in no orbital, as between the atoms. Most metals' empty p shells aren't projected on, so their neighbours' counts and shares take in part of that weight.", "The remaining notes are on the crystal's structure and ground state.", "A crystal with this formula and space group has been made, but this one began from another, predicted structure, and needn't have the same arrangement of atoms.", "In our tests on thirteen oxides of pentavalent V, the gap in r²SCAN was from 13% narrower than the measured one to 30% wider, and more often wider."], "caution": "The crystal's structure or ground state is in some doubt; see the notes after the results.", "values": {"filled_shells": {"V 3d": {"electrons_per_atom": 2.9, "centre_eV": -3.72, "lower_mark_eV": -6.5, "upper_mark_eV": -1.7}, "P 3p": {"electrons_per_atom": 1.0, "centre_eV": -5.22, "lower_mark_eV": -6.4, "upper_mark_eV": -2.1}, "O 2p": {"electrons_per_atom": 4.8, "centre_eV": -2.86, "lower_mark_eV": -6.3, "upper_mark_eV": -0.6}}, "shares_within_0.3_eV_of_the_valence_band_top_percent": {"O 2p": 97, "V 3d": 1, "the rest": 1}, "shares_within_0.3_eV_of_the_conduction_band_bottom_percent": {"V 3d": 80, "O 2p": 15, "P 3p": 3, "the rest": 3}, "shares_of_the_highest_filled_state_percent": {"O 2p": 98, "V 3d": 1, "the rest": 1}, "shares_of_the_lowest_empty_state_percent": {"V 3d": 84, "O 2p": 8, "P 3p": 5, "the rest": 3}}, "structure": {"cell": {"a": 7.241, "b": 6.946, "c": 7.253, "beta": 116.18}, "sites": [["V", "4a", 0, 0.2307, 0], ["P", "4a", 0.2083, 0.3754, 0.7094], ["O", "4a", 0.0482, 0.4935, 0.0433], ["O", "4a", 0.0989, 0.2445, 0.7982], ["O", "4a", 0.1932, 0.1547, 0.1931], ["O", "4a", 0.3059, 0.2462, 0.6057], ["O", "4a", 0.3739, 0.5044, 0.3789]], "relaxed_in": "r²SCAN", "starting_structure": "a calculated one from the Materials Project"}, "ground_state": {"method": "r²SCAN", "program": "our DFT code", "energy_above_hull_meV_per_atom": 0, "magnetic_order": "none"}, "notes_on_the_results": {"notes": ["The remaining notes are on the crystal's structure and ground state.", "The crystal's relaxation moved far from the starting structure."]}, "run_times": {"this_property": ["Our DFT code, r²SCAN single point with density of states (14 atoms, 144 k-points, 1,296-point k-mesh for the density of states): 74 s on 16 vCPUs (Intel Xeon)."]}}